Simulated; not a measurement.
{"formula": "NaErO2", "space_group": "C2/c", "property": "shifts of the vibrations at Γ with pressure", "method": {"name": "harmonic modes at Γ, from force constants by perturbation theory in r²SCAN, in cells with 2% less and more volume, with the shape and atoms relaxed", "program": "Our DFT code, with our own scripts for the modes and their slopes", "known_error": "In our tests on 14 insulators without moments, half of 62 measured slopes, all under 10 cm⁻¹ per GPa, were met within 0.4, and nine in ten within 1.1."}, "notes": ["A Grüneisen parameter is −d ln ν/d ln V, and a slope is that times the frequency over the bulk modulus, both at zero pressure and 0 K.", "In our tests, two codes' Grüneisen parameters differed by up to 0.15 for lines above 170 cm⁻¹, and mostly by up to 0.4 for those from 90 to 150, and none under 90 was compared. For a line near 90 cm⁻¹ that pressure softens fast, they were −5.9 and −4.4.", "Polar modes are taken at their transverse frequencies.", "The cell's angles change too, so the axes' changes needn't add up to the volume's.", "Our tests of these vibrations against measurement had no crystal with a partly filled 4f shell in the core.", "The remaining notes are on the crystal's structure and ground state.", "Er is calculated as trivalent, with its 4f electrons held in the core, so their moment and levels are left out. Its PAW file is pslibrary's, regenerated with an added f projector that was set by agreement with VASP.", "The gap in r²SCAN is usually too narrow, but the 4f levels that are left out, above all Pr's and Tb's, can really lie inside a wide gap, and make the real one narrower still."], "values": {"highest_mode_slope_cm-1_per_GPa": 5.0, "highest_mode_gruneisen_parameter": 0.9, "least_gruneisen_parameter_of_modes_from_50_cm-1": 0.69, "modes": [{"frequency_cm-1": 87, "symmetry": "Bg", "allowed_in": "Raman", "gruneisen_parameter": 1.5, "slope_cm-1_per_GPa": 1.3, "kinetic_energy_and_motion": "Er 79%, Na 19%"}, {"frequency_cm-1": 94, "symmetry": "Bu", "allowed_in": "infrared", "gruneisen_parameter": 2.1, "slope_cm-1_per_GPa": 1.9, "kinetic_energy_and_motion": "Er 81%, Na 17%"}, {"frequency_cm-1": 100, "symmetry": "Bg", "allowed_in": "Raman", "gruneisen_parameter": 2.4, "slope_cm-1_per_GPa": 2.4, "kinetic_energy_and_motion": "Er 77%, Na 21%"}, {"frequency_cm-1": 103, "symmetry": "Bu", "allowed_in": "infrared", "gruneisen_parameter": 5.8, "slope_cm-1_per_GPa": 5.8, "kinetic_energy_and_motion": "Na 90%; stretches Na–O"}, {"frequency_cm-1": 122, "symmetry": "Ag", "allowed_in": "Raman", "gruneisen_parameter": 1.0, "slope_cm-1_per_GPa": 1.2, "kinetic_energy_and_motion": "Er 97%"}, {"frequency_cm-1": 144, "symmetry": "Bg", "allowed_in": "Raman", "gruneisen_parameter": 3.0, "slope_cm-1_per_GPa": 4.3, "kinetic_energy_and_motion": "Na 77%, Er 22%; stretches Na–O"}, {"frequency_cm-1": 152, "symmetry": "Bu", "allowed_in": "infrared", "gruneisen_parameter": 2.2, "slope_cm-1_per_GPa": 3.3, "kinetic_energy_and_motion": "Na 54%, Er 45%"}, {"frequency_cm-1": 162, "symmetry": "Bg", "allowed_in": "Raman", "gruneisen_parameter": 1.1, "slope_cm-1_per_GPa": 1.6, "kinetic_energy_and_motion": "Er 77%, Na 16%"}, {"frequency_cm-1": 162, "symmetry": "Bu", "allowed_in": "infrared", "gruneisen_parameter": 2.4, "slope_cm-1_per_GPa": 3.8, "kinetic_energy_and_motion": "Er 56%, Na 37%"}, {"frequency_cm-1": 170, "symmetry": "Ag", "allowed_in": "Raman", "gruneisen_parameter": 1.08, "slope_cm-1_per_GPa": 1.8, "kinetic_energy_and_motion": "Er 90%"}, {"frequency_cm-1": 171, "symmetry": "Au", "allowed_in": "infrared", "gruneisen_parameter": 1.04, "slope_cm-1_per_GPa": 1.7, "kinetic_energy_and_motion": "Er 88%"}, {"frequency_cm-1": 172, "symmetry": "Bg", "allowed_in": "Raman", "gruneisen_parameter": 2.48, "slope_cm-1_per_GPa": 4.1, "kinetic_energy_and_motion": "Na 61%, Er 35%; stretches Na–O"}, {"frequency_cm-1": 198, "symmetry": "Au", "allowed_in": "infrared", "gruneisen_parameter": 1.2, "slope_cm-1_per_GPa": 2.3, "kinetic_energy_and_motion": "Na 69%, Er 21%"}, {"frequency_cm-1": 201, "symmetry": "Bg", "allowed_in": "Raman", "gruneisen_parameter": 1.8, "slope_cm-1_per_GPa": 3.5, "kinetic_energy_and_motion": "Er 66%, Na 32%"}, {"frequency_cm-1": 212, "symmetry": "Ag", "allowed_in": "Raman", "gruneisen_parameter": 1.29, "slope_cm-1_per_GPa": 2.6, "kinetic_energy_and_motion": "Na 91%"}, {"frequency_cm-1": 243, "symmetry": "Bu", "allowed_in": "infrared", "gruneisen_parameter": 1.65, "slope_cm-1_per_GPa": 3.9, "kinetic_energy_and_motion": "Na 54%, O 34%; stretches Na–O"}, {"frequency_cm-1": 259, "symmetry": "Au", "allowed_in": "infrared", "gruneisen_parameter": 1.18, "slope_cm-1_per_GPa": 3.0, "kinetic_energy_and_motion": "Na 87%; stretches Na–O"}, {"frequency_cm-1": 260, "symmetry": "Ag", "allowed_in": "Raman", "gruneisen_parameter": 1.17, "slope_cm-1_per_GPa": 3.0, "kinetic_energy_and_motion": "Na 89%; stretches Na–O"}, {"frequency_cm-1": 261, "symmetry": "Bu", "allowed_in": "infrared", "gruneisen_parameter": 1.07, "slope_cm-1_per_GPa": 2.7, "kinetic_energy_and_motion": "Na 67%, O 18%"}, {"frequency_cm-1": 262, "symmetry": "Bg", "allowed_in": "Raman", "gruneisen_parameter": 1.17, "slope_cm-1_per_GPa": 3.0, "kinetic_energy_and_motion": "Na 69%, Er 24%"}, {"frequency_cm-1": 263, "symmetry": "Bg", "allowed_in": "Raman", "gruneisen_parameter": 1.2, "slope_cm-1_per_GPa": 3.0, "kinetic_energy_and_motion": "Na 70%, O 18%"}, {"frequency_cm-1": 285, "symmetry": "Bg", "allowed_in": "Raman", "gruneisen_parameter": 1.19, "slope_cm-1_per_GPa": 3.3, "kinetic_energy_and_motion": "O 79%, Na 20%; stretches Na–O"}, {"frequency_cm-1": 285, "symmetry": "Bu", "allowed_in": "infrared", "gruneisen_parameter": 1.25, "slope_cm-1_per_GPa": 3.4, "kinetic_energy_and_motion": "O 71%, Na 27%; stretches Na–O"}, {"frequency_cm-1": 292, "symmetry": "Bu", "allowed_in": "infrared", "gruneisen_parameter": 1.64, "slope_cm-1_per_GPa": 4.6, "kinetic_energy_and_motion": "O 60%, Na 27%; stretches Er–O and Na–O"}, {"frequency_cm-1": 294, "symmetry": "Au", "allowed_in": "infrared", "gruneisen_parameter": 1.63, "slope_cm-1_per_GPa": 4.6, "kinetic_energy_and_motion": "O 74%, Na 21%; stretches Na–O and Er–O"}, {"frequency_cm-1": 315, "symmetry": "Ag", "allowed_in": "Raman", "gruneisen_parameter": 1.23, "slope_cm-1_per_GPa": 3.8, "kinetic_energy_and_motion": "O 92%; stretches Na–O"}, {"frequency_cm-1": 328, "symmetry": "Bu", "allowed_in": "infrared", "gruneisen_parameter": 1.35, "slope_cm-1_per_GPa": 4.3, "kinetic_energy_and_motion": "O 85%; stretches Er–O"}, {"frequency_cm-1": 334, "symmetry": "Bg", "allowed_in": "Raman", "gruneisen_parameter": 1.63, "slope_cm-1_per_GPa": 5.3, "kinetic_energy_and_motion": "O 90%; stretches Er–O"}, {"frequency_cm-1": 351, "symmetry": "Bg", "allowed_in": "Raman", "gruneisen_parameter": 1.39, "slope_cm-1_per_GPa": 4.7, "kinetic_energy_and_motion": "O 94%; stretches Er–O and Na–O"}, {"frequency_cm-1": 351, "symmetry": "Au", "allowed_in": "infrared", "gruneisen_parameter": 1.36, "slope_cm-1_per_GPa": 4.6, "kinetic_energy_and_motion": "O 99%; stretches Er–O and Na–O"}, {"frequency_cm-1": 355, "symmetry": "Bu", "allowed_in": "infrared", "gruneisen_parameter": 1.2, "slope_cm-1_per_GPa": 4.1, "kinetic_energy_and_motion": "O 92%; stretches Er–O"}, {"frequency_cm-1": 367, "symmetry": "Au", "allowed_in": "infrared", "gruneisen_parameter": 1.15, "slope_cm-1_per_GPa": 4.1, "kinetic_energy_and_motion": "O 100%; stretches Er–O and Na–O"}, {"frequency_cm-1": 378, "symmetry": "Ag", "allowed_in": "Raman", "gruneisen_parameter": 1.21, "slope_cm-1_per_GPa": 4.5, "kinetic_energy_and_motion": "O 99%; stretches Er–O"}, {"frequency_cm-1": 386, "symmetry": "Bu", "allowed_in": "infrared", "gruneisen_parameter": 1.26, "slope_cm-1_per_GPa": 4.7, "kinetic_energy_and_motion": "O 100%; stretches Er–O"}, {"frequency_cm-1": 389, "symmetry": "Ag", "allowed_in": "Raman", "gruneisen_parameter": 1.05, "slope_cm-1_per_GPa": 4.0, "kinetic_energy_and_motion": "O 100%; stretches Er–O"}, {"frequency_cm-1": 403, "symmetry": "Bg", "allowed_in": "Raman", "gruneisen_parameter": 0.87, "slope_cm-1_per_GPa": 3.4, "kinetic_energy_and_motion": "O 98%; stretches Er–O"}, {"frequency_cm-1": 417, "symmetry": "Au", "allowed_in": "infrared", "gruneisen_parameter": 0.95, "slope_cm-1_per_GPa": 3.8, "kinetic_energy_and_motion": "O 97%; stretches Na–O and Er–O"}, {"frequency_cm-1": 420, "symmetry": "Ag", "allowed_in": "Raman", "gruneisen_parameter": 0.89, "slope_cm-1_per_GPa": 3.6, "kinetic_energy_and_motion": "O 97%; stretches Er–O and Na–O"}, {"frequency_cm-1": 429, "symmetry": "Bg", "allowed_in": "Raman", "gruneisen_parameter": 0.69, "slope_cm-1_per_GPa": 2.9, "kinetic_energy_and_motion": "O 97%; stretches Er–O"}, {"frequency_cm-1": 432, "symmetry": "Bu", "allowed_in": "infrared", "gruneisen_parameter": 1.14, "slope_cm-1_per_GPa": 4.8, "kinetic_energy_and_motion": "O 100%; stretches Er–O"}, {"frequency_cm-1": 437, "symmetry": "Bg", "allowed_in": "Raman", "gruneisen_parameter": 1.14, "slope_cm-1_per_GPa": 4.8, "kinetic_energy_and_motion": "O 99%; stretches Er–O"}, {"frequency_cm-1": 474, "symmetry": "Ag", "allowed_in": "Raman", "gruneisen_parameter": 0.85, "slope_cm-1_per_GPa": 3.9, "kinetic_energy_and_motion": "O 100%; stretches Er–O and Na–O"}, {"frequency_cm-1": 501, "symmetry": "Au", "allowed_in": "infrared", "gruneisen_parameter": 0.78, "slope_cm-1_per_GPa": 3.8, "kinetic_energy_and_motion": "O 100%; stretches Er–O"}, {"frequency_cm-1": 567, "symmetry": "Ag", "allowed_in": "Raman", "gruneisen_parameter": 0.89, "slope_cm-1_per_GPa": 4.9, "kinetic_energy_and_motion": "O 99%; stretches Er–O"}, {"frequency_cm-1": 567, "symmetry": "Au", "allowed_in": "infrared", "gruneisen_parameter": 0.9, "slope_cm-1_per_GPa": 5.0, "kinetic_energy_and_motion": "O 99%; stretches Er–O"}], "bulk_modulus_GPa": 103, "percent_change_of_axes_for_1_percent_of_volume": {"a": 0.22, "b": 0.2, "c": 0.38}}, "structure": {"cell": {"a": 6.565, "b": 13.037, "c": 5.847, "beta": 122.92}, "sites": [["Na", "4e", 0, 0.0557, 0.25], ["Na", "4e", 0, 0.8198, 0.25], ["Er", "4e", 0, 0.3067, 0.25], ["Er", "4e", 0, 0.5672, 0.25], ["O", "8f", 0.2056, 0.4365, 0.2082], ["O", "8f", 0.2296, 0.3119, 0.7099]], "relaxed_in": "r²SCAN", "starting_structure": "a measured one from the Crystallography Open Database"}, "ground_state": {"method": "r²SCAN", "program": "our DFT code", "energy_above_hull_meV_per_atom": 0, "magnetic_order_without_4f_moments": "none"}, "notes_on_the_results": {"notes": ["A separate calculation of its harmonic spectrum, by frozen waves, found no imaginary mode at its own wavevectors."]}, "run_times": {"this_property": ["Our DFT code, r²SCAN relaxation in a fixed cell, 7 runs (16 atoms, 180 k-points): from 13 s (3 steps) to 29 s (4 steps) on 16 vCPUs (AMD EPYC), summing to 2.4 min.", "Our DFT code, r²SCAN DFPT Γ-point phonons with their ground state, 3 runs (16 atoms, 48 k-points): 4.8 to 8.1 min each on 16 vCPUs (Intel Xeon), summing to 19 min.", "Together these used 5.6 vCPU-hours."]}}